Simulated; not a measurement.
{"formula": "Cd2Nb2O7", "space_group": "Fd-3m", "property": "large polarons", "method": {"name": "r²SCAN, by Fröhlich's model and Feynman's solution of it, from the band masses, the Born charges and the vibrations at Γ", "program": "dft", "known_error": "In our tests on six simple semiconductors and halides, the electrons' coupling lay within 20% of the value that follows from measurements in five (listed by Devreese, arXiv:cond-mat/0004497) and was half of it in CuCl (whose measured phonon we took from memory), and holes, edges of d or f bands and compounds of Pb, Bi or Po weren't tested."}, "notes": ["Masses are in electron masses, at the polar phonons' energy from each band edge, and α is the Fröhlich coupling. The model leaves out short-range forces, which can trap a carrier whatever its α.", "The remaining notes are on the crystal's structure and ground state.", "The gap in r²SCAN is typically 20 to 30% too narrow, by our tests."], "caution": "Some of these results are doubtful; see the notes after them.", "structure": {"origin_choice": 2, "cell": {"a": 10.389}, "sites": [["Cd", "16c", 0, 0, 0], ["Nb", "16d", 0.5, 0.5, 0.5], ["O", "8a", 0.125, 0.125, 0.125], ["O", "48f", 0.4317, 0.125, 0.125]], "relaxed_in": "r²SCAN", "starting_structure": "a measured one from the Crystallography Open Database"}, "values": {"electron_frohlich_coupling": null, "electron_polaron_binding_meV": null, "electron_polaron_mass_m_e": null, "hole_frohlich_coupling": null, "hole_polaron_binding_meV": null, "hole_polaron_mass_m_e": null, "mean_longitudinal_polar_phonon_meV": null}, "ground_state": {"method": "r²SCAN", "program": "dft", "energy_above_hull_meV_per_atom": 13, "magnetic_order": "none"}, "notes_on_the_results": {"notes": ["A vibration at Γ is imaginary, at 104i cm⁻¹, so the crystal would distort. That vibration's kinetic energy is 51% O and 42% Nb.", "ε∞ is 5.84. What follows is for the undistorted crystal, and leaves out any vibration that stays imaginary with the long wave's own field. By the others, 1/ε∞ − 1/ε₀, as a mean over directions, is 0.180, which is over 1/ε∞, as it can be only in an unstable crystal. The longitudinal polar modes that screen most lie between 31 and 93 meV. Of all this, only ε∞ counts as a value.", "Electrons, at Γ: the conductivity mass is 0.37, and α uses ⟨√m⟩² = 0.37. Summed over the polar modes, α is 1.54, and with a mean phonon of 72 meV the length √(ħ/2mω) is 12.0 Å. The polaron is bound by 114 meV, and its mass is 0.49. None of these numbers for the electrons counts as a value, since the crystal would distort.", "Holes, at L: the conductivity mass is 1.3, and α uses ⟨√m⟩² = 2.9, over 2 bands. Summed over the polar modes, α is 4.35, and with a mean phonon of 72 meV the length √(ħ/2mω) is 4.3 Å. The polaron is bound by 334 meV, and its mass is 4.0. The bands' mixing, which is left out, would make the polaron heavier. By direction and band, the masses run from about 1.2 to 29 or more, so one mass stands for them only roughly. So heavy a carrier, with so short a length, may really be a small polaron, which this model doesn't describe. None of these numbers for the holes counts as a value, since the crystal would distort, and since their band is so far from a parabola that the fitted conductivity mass may be far too light."]}, "run_times": {"this_property": ["r²SCAN DFPT Γ-point phonons, permittivity and Born charges with their ground state (22 atoms, 3×3×3 k-mesh, further k-points of its own for the field's response): 54 s on 4 vCPUs (Intel Xeon 6975P-C).", "r²SCAN single point with band energies (22 atoms, 3×3×3 k-mesh, bands at 49 k-points): 10 s on 16 vCPUs (AMD EPYC).", "r²SCAN single point with band energies (22 atoms, 3×3×3 k-mesh, bands at 35 k-points): 18 s on 4 vCPUs (Intel Xeon).", "Together these used 7.5 vCPU-minutes."]}}